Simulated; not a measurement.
{"formula": "Ag2CoF4", "space_group": "Pbca", "property": "magnetic ground state among collinear orders", "method": {"name": "r²SCAN+U (U = 2.3 eV on Co)", "program": "dft", "known_error": "On oxides and halides with a U in our tests, it told rightly whether a magnet has a net moment or is an antiferromagnet in 158 of 184, missed measured ordered moments by 0.3 μB on average, and gave an order to 10 of 11 that really have none. Its competing phases and elements may have used any of our builds. Put on one zero, their energies agreed within 0.13 meV per atom in nine of ten, but about one magnetic run in fifty ended in another state."}, "notes": ["The moments are spins alone, and a site's is that within a sphere whose radius is about 0.4 of its atom's shortest bond.", "In our tests on five chlorides and bromides, the gap in r²SCAN with a U was up to 1.5 eV too narrow. We have tested no fluoride, whose gap may be several eV too narrow."], "caution": "Some of these results are doubtful; see the notes after them.", "values": {"magnetic_order": "antiferromagnetic", "kind_of_order_is_decided_in_this_method": true, "net_moment_μB_per_formula_unit": 0.0, "site_moments_μB": {"Co": [2.63, -2.63]}, "list_of_orders": [{"order": "the ground state's order (spins opposed in all of the Co–Co pairs at 3.88 Å, none at 5.44 Å and none at 5.52 Å)", "energy_meV_per_magnetic_atom": -22}, {"order": "spins opposed in half of the Co–Co pairs at 3.88 Å, all at 5.44 Å and all at 5.52 Å", "energy_meV_per_magnetic_atom": -11.2}, {"order": "spins opposed in half of the Co–Co pairs at 3.88 Å, none at 5.44 Å and all at 5.52 Å", "energy_meV_per_magnetic_atom": -11.2}, {"order": "spins opposed in half of the Co–Co pairs at 3.88 Å, all at 5.44 Å and none at 5.52 Å", "energy_meV_per_magnetic_atom": -11.2}, {"order": "parallel spins", "energy_meV_per_magnetic_atom": 0}]}, "structure": {"cell": {"a": 5.519, "b": 12.701, "c": 5.443}, "sites": [["Ag", "8c", 0.0253, 0.1607, 0.4951], ["Co", "4a", 0, 0, 0], ["F", "8c", 0.0122, 0.6598, 0.5378], ["F", "8c", 0.1805, 0.5153, 0.1787]], "relaxed_in": "r²SCAN+U (U = 2.3 eV on Co)", "starting_structure": "a calculated one from the Alexandria database"}, "ground_state": {"method": "r²SCAN+U", "program": "dft", "energy_above_hull_meV_per_atom": 25}, "notes_on_the_results": {"notes": ["By their coarse meshes of k-points, the list's energies can be several meV off.", "Spins are opposed in all of the Co–Co pairs at 3.88 Å and in none at 5.44 Å. The spins form alternating (001) layers, 2.7 Å apart. The pairs that F bridges at over 140° are Co–F–Co at 3.88 Å (147°), all opposed.", "This is the lowest state found from 15 collinear starts. The list's distances and energies, per Co, are from rougher runs with fewer k-points, on the structure relaxed from parallel spins. With the full k-points, and relaxed only where that promised a gain, this state lies 22 meV per Co below parallel spins. Relaxing this order promised next to no gain, so its structure is the one to which the parallel start relaxed. The list leaves out further states, from −11.1 up.", "The electrons with a U may settle in several states, and this is the lowest that a search found in this cell."]}}